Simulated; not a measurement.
{"formula": "LaNiCuGa2", "space_group": "P4/nmm", "property": "relaxed structure and formation energy", "method": {"name": "r²SCAN", "program": "dft", "known_error": "On alloys and other crystals with few anions or none in our tests, it missed measured formation enthalpies by 0.05 eV per atom and volumes by 1.5% on average. Its competing phases and elements may have used any of our builds. Put on one zero, their energies agreed within 0.13 meV per atom in nine of ten, but about one magnetic run in fifty ended in another state."}, "notes": ["A learned potential took the relaxation's first steps, and DFT finished it. No distortion of lower symmetry was looked for, except any that an order of spins or orbitals brings, so the crystal may be unstable against one.", "The hull is built from a list of measured and predicted phases of these elements, in the same method. Most of those were relaxed by a learned potential and then loosely by DFT, which in a few left the potential's cell as it was.", "In our tests the cohesive energies of 22 transition metals missed by 0.4 eV per atom on average, and a compound carries its elements' errors in proportion.", "The states at the Fermi level are averaged over about 0.1 eV.", "A label such as Ga1 counts that element's sites, in the structure's order.", "The formation energy is relative to double hcp La, ferromagnetic fcc Ni, fcc Cu and α-Ga.", "Our list of phases has no other structure of this formula, so none was compared."], "values": {"formation_energy_eV_per_atom": -0.515, "energy_above_hull_meV_per_atom": 25, "cohesive_energy_eV_per_atom": 4.15, "band_gap_eV": 0.0, "states_at_fermi_level_per_eV_per_atom": 0.76, "unenhanced_sommerfeld_coefficient_mJ_per_K2_per_mol_of_atoms": 1.79, "density_g_per_cm3": 7.44, "volume_Å3_per_atom": 17.87, "magnetic_order": "none", "list_of_orders": [{"order": "parallel spins (0.2 μB on Ni)", "energy_meV_per_magnetic_atom": -3.3}, {"order": "spins opposed in all of the Ni–Ni pairs at 10.11 Å (0.2 μB on Ni)", "energy_meV_per_magnetic_atom": -2.4}, {"order": "no moments", "energy_meV_per_magnetic_atom": 0}], "dimensions_of_bonding": 3, "is_polar": false, "nearest_neighbours_Å": {"Ni–Ga": 2.4, "Cu–Ga": 2.5, "La–Ni": 3.21}, "neighbours": {"La": "4 Ni at 3.21 Å, 4 Cu at 3.24 Å and 8 Ga (4 at 3.26 and 4 at 3.33 Å)", "Ni": "4 Ga at 2.40 Å, 4 Ni at 3.00 Å and 4 La at 3.21 Å", "Cu": "5 Ga (4 at 2.50 and 1 at 2.52 Å) and 4 La at 3.24 Å", "Ga1": "4 Cu at 2.50 Å, 4 Ga at 3.00 Å and 4 La at 3.33 Å [distorted cuboctahedron]", "Ga2": "4 Ni at 2.40 Å, 1 Cu at 2.52 Å and 4 La at 3.26 Å"}, "lowest_mixture_of_other_formulas": [{"formula": "LaNiGa2", "space_group": "Cmmm", "share_of_atoms": 0.467, "formation_energy_eV_per_atom": -0.672, "structure_is_from": "the Materials Project"}, {"formula": "LaNiCu12", "space_group": "Fm-3c", "share_of_atoms": 0.233, "formation_energy_eV_per_atom": -0.094, "structure_is_by_analogy": true}, {"formula": "LaNi2Ga3", "space_group": "Cmcm", "share_of_atoms": 0.2, "formation_energy_eV_per_atom": -0.612, "structure_is_by_analogy": true}, {"formula": "LaGa2", "space_group": "P6/mmm", "share_of_atoms": 0.1, "formation_energy_eV_per_atom": -0.819, "structure_is_from": "the Materials Project"}], "energy_above_that_mixture_meV_per_atom": 25}, "structure": {"origin_choice": 2, "cell": {"a": 4.241, "c": 9.939}, "sites": [["La", "2c", 0.25, 0.25, 0.2422], ["Ni", "2a", 0.75, 0.25, 0], ["Cu", "2c", 0.25, 0.25, 0.6335], ["Ga", "2b", 0.75, 0.25, 0.5], ["Ga", "2c", 0.25, 0.25, 0.8867]], "relaxed_in": "r²SCAN", "before_relaxation": {"source": "a calculated one from the Open Quantum Materials Database", "space_group": "P4/nmm", "origin_choice": 2, "cell": {"a": 4.282, "c": 9.922}, "sites": [["La", "2c", 0.25, 0.25, 0.2411], ["Ni", "2a", 0.75, 0.25, 0], ["Cu", "2c", 0.25, 0.25, 0.6338], ["Ga", "2b", 0.75, 0.25, 0.5], ["Ga", "2c", 0.25, 0.25, 0.8848]]}}, "notes_on_the_results": {"notes": ["This is the lowest state found from 11 collinear starts. The list's distances and energies, per Ni, are from rougher runs with fewer k-points, on the structure to which parallel spins first relaxed. With the two compared states relaxed and with the full k-points, the lowest of them loses its moments."]}, "run_times": {"relaxation_and_ground_state": ["The learned potential PET-OMat, first guess at the structure, which DFT may not use (10 atoms): 12 s on 4 vCPUs (AMD EPYC).", "r²SCAN single point, 13 runs (10 atoms): from 8 s (196 k-points, light settings) to 53 s (486 k-points, spin-polarised) on 4 vCPUs, summing to 4.8 min.", "r²SCAN single point, 11 runs (spin-polarised): from 11 s (20 atoms, 98 k-points, light settings) to 81 s (40 atoms, 64 k-points, light settings) on 16 vCPUs, summing to 5.2 min.", "r²SCAN relaxation (10 atoms, 216 k-points, 6 steps): 29 s on 4 vCPUs (AMD EPYC).", "r²SCAN relaxation, 3 runs (5 steps): from 15 s (10 atoms, 486 k-points) to 29 s (20 atoms, 288 k-points) on 16 vCPUs (AMD EPYC), summing to 59 s.", "r²SCAN single point with band energies (10 atoms, 256 k-points, bands at 126 k-points): 9 s on 16 vCPUs (AMD EPYC).", "Together these used 2.0 vCPU-hours."]}}